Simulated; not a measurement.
{"formula": "Ta4AlC3", "space_group": "P6_3/mmc", "property": "relaxed structure and ground state", "method": {"name": "r²SCAN", "program": "dft", "spin_orbit_shift_from": {"band gap": "r²SCAN+SOC", "formation energy": "r²SCAN+SOC"}, "in_general": "The crystal is relaxed with density functional theory in a plane-wave PAW code, using r²SCAN, a meta-GGA functional, with spin. DFT starts from a learned potential's guess (PET-MAD or PET-OMat) where that lies near the starting structure, and from the starting structure too where the guess goes far. A few collinear magnetic orders are tried wherever a moment survives, and the relaxation keeps the starting symmetry unless such an order lowers it. All this is at 0 K, for perfectly ordered crystals, without zero-point energy, spin–orbit coupling, a Hubbard U or long-range dispersion forces.", "caveats": ["Two forms have this group. This is α, of the Ti₄AlN₃ type, and β is calculated apart."]}, "structure": {"cell": {"a": 3.125, "c": 24.168}, "sites": [["Ta", "4e", 0, 0, 0.1574], ["Ta", "4f", "1/3", "2/3", 0.0553], ["Al", "2c", "1/3", "2/3", 0.25], ["C", "2a", 0, 0, 0], ["C", "4f", "1/3", "2/3", 0.6079]], "relaxed_in": "r²SCAN", "starting_structure": "a measured one from the Crystallography Open Database", "before_relaxation": {"space_group": "P6_3/mmc", "cell": {"a": 3.112, "c": 24.111}, "sites": [["Ta", "4e", 0, 0, 0.158], ["Ta", "4f", "1/3", "2/3", 0.0548], ["Al", "2c", "1/3", "2/3", 0.25], ["C", "2a", 0, 0, 0], ["C", "4f", "1/3", "2/3", 0.6079]]}}, "values": {"volume_Å3_per_atom": 12.78, "density_g_per_cm3": 12.78, "formation_energy_eV_per_atom": -0.658, "cohesive_energy_eV_per_atom": 7.94, "band_gap_eV": 0.0, "formation_energy_with_spin_orbit_eV_per_atom": -0.655, "band_gap_with_spin_orbit_eV": 0.0, "magnetic_order": "none"}, "measured": ["Measured at an unlisted temperature: a = 3.112 Å and c = 24.111 Å (Etzkorn et al., Inorganic Chemistry, 2007; COD 4307746). The relaxed volume is 1.1% larger. In the measured cell, the relaxed fractional coordinates put every atom within 0.02 Å of its measured place."], "notes_on_the_results": {"notes": ["Relaxed Ta₄AlC₃: space group P6_3/mmc, 16 atoms in the primitive cell, 12.78 Å³ per atom, 12.78 g/cm³", "Neighbours: Ta1 has 3 C at 2.16 Å, 3 Al at 2.87 Å and 9 Ta (3 at 3.06 and 6 at 3.13 Å). Ta2 has 6 C (3 at 2.21 and 3 at 2.24 Å) and 12 Ta (3 at 3.06, 6 at 3.13 and 3 at 3.22 Å) [TaC₆ octahedron]. Al has 6 Ta at 2.87 Å and 6 Al at 3.13 Å [anticuboctahedron]. C1 has 6 Ta at 2.24 Å. C2 has 6 Ta (3 at 2.16 and 3 at 2.21 Å).", "Formation energy: −0.658 eV per atom, from bcc Ta (space group Im-3m), fcc Al (space group Fm-3m) and graphite (space group P6_3/mmc).", "Magnetism: no moments. No lower state came from starting with parallel spins.", "Band gap (r²SCAN): none, so it is a metal. The density of states at the Fermi level, averaged over about 0.1 eV, is 0.35 per eV per atom.", "In r²SCAN it is a metal with spin–orbit coupling and without it. The coupling lowers the density of states at the Fermi level by 0.01 per eV per atom, to 0.34.", "In r²SCAN the coupling raises the formation energy by 0.003 eV per atom, to −0.655."]}, "run_times": {"this_calculation": ["r²SCAN single point, 5 runs (16 atoms): from 11 s (242 k-points, light settings) to 54 s (242 k-points, spin-polarised, light settings) on 4 vCPUs, summing to 2.3 min.", "r²SCAN relaxation (16 atoms, 288 k-points, 6 steps): 35 s on 16 vCPUs (AMD EPYC).", "r²SCAN single point with band energies (16 atoms, 338 k-points, bands at 116 k-points): 14 s on 16 vCPUs (AMD EPYC).", "r²SCAN single point with density of states (16 atoms, 162 k-points, 1,296-point k-mesh for the density of states): 9 s on 16 vCPUs (Intel Xeon).", "r²SCAN+SOC single point with density of states (16 atoms, 162 k-points, 1,296-point k-mesh for the density of states): 2.5 min on 16 vCPUs (Intel Xeon).", "Together these used 65 vCPU-minutes."]}}